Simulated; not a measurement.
{"formula": "NaAu(SO4)2", "space_group": "P2_1/c", "property": "lattice thermal conductivity", "of": {"temperature_K": 600}, "method": {"name": "the phonons' Boltzmann equation with three-phonon, four-phonon and isotope scattering, and wave-like tunnelling between branches, on forces from r²SCAN", "program": "The DFT code, phono3py 4.13 and FourPhonon 1.3, with our own scripts for the force constants", "known_error": "In our tests near 300 K, some in PBEsol, crystals that were too anharmonic for this method or had imaginary modes came out at 0.3 to 4 times the measured value."}, "notes": ["Wavevectors q are in the reciprocal axes of the conventional cell.", "The values leave out spin–orbit coupling.", "The remaining notes are on the crystal's structure and ground state.", "In our tests on compounds of Rh, Ir, Pd, Pt or Au with oxygen or a halogen, the gap in r²SCAN was typically 30 to 50% narrower than HSE06's, which may itself be too wide."], "caution": "Some of these results are doubtful; see the notes after them.", "values": {"conductivity_W_per_m_K": null}, "structure": {"cell": {"a": 4.715, "b": 8.373, "c": 9.165, "beta": 114.73}, "sites": [["Na", "2a", 0, 0, 0], ["Au", "2c", 0, 0, 0.5], ["S", "4e", 0.3968, 0.2093, 0.3868], ["O", "4e", 0.2337, 0.1097, 0.2497], ["O", "4e", 0.2467, 0.7047, 0.0602], ["O", "4e", 0.3185, 0.1233, 0.8709], ["O", "4e", 0.365, 0.1404, 0.5352]], "relaxed_in": "r²SCAN", "starting_structure": "a measured one from the Crystallography Open Database"}, "ground_state": {"method": "r²SCAN", "program": "dft", "energy_above_hull_meV_per_atom": 0, "magnetic_order": "none"}, "notes_on_the_results": {"notes": ["The conductivity isn't settled, since the calculation gives its phonons a mean width of 24.5% of their frequencies, counting none as over 100%, which is too wide for the method, whose limit is 8%. That width may be the method's error, since the crystal has stiff bonds, with phonons up to 1358 cm⁻¹, and where such bonds swing, as in a molecular ion, this method can overstate four-phonon scattering. Without four-phonon scattering, whose calculated rates are unsure once they are so high, the mean width would be 7.9%. The fitted force constants give no imaginary phonon.", "The solution itself came to 0.80 W/(m K), as a mean over directions. That and the figures below may be far off, and count as no values. In our tests, crystals that were too anharmonic mostly came out at 0.4 to 0.9 times their measured conductivities, but CuI at 4 times. The force constants were fitted to the forces in 70 randomly displaced supercells, with Born charges found by perturbation theory with r²SCAN.", "By direction, the solution came to 0.90 W/(m K) along a, 0.83 along b and 0.62 along c, and its principal values are 0.62, 0.83 and 0.94. The lowest lies 4° from c.", "The heat capacity is 2.61 MJ/(m³ K). In displacements as large as classical thermal motion's, the cubic forces are 18% of the harmonic ones. The strongest bonds set that figure, which says little of a loosely held atom. Over all the modes, most of which carry little heat, the phonons' widths are on average 24.5% of their frequencies, and would be 7.9% without four-phonon scattering. Four-phonon collisions make 48% of the scattering of those that carry the heat.", "Half of the heat is carried by phonons below 64 cm⁻¹, and nine tenths below 885, in a spectrum that reaches 1358 and whose widest gap runs from 977 to 1151. Half is carried by free paths of over 0.52 nm, in modes that hold 2.2% of the heat capacity. Half is carried by phonons that are faster than 1.8 km/s, and half by those that live longer than 0.31 ps. These medians follow whichever modes still carry the heat, so more scattering can raise them.", "By frequency, in steps of 100 cm⁻¹ from zero, the shares of the heat are 56, 8, 5, 10, 1, 3, 2, 0, 8 and 7%, with 1% above 1000. By branch, counted from the lowest at each wavevector, the first 6 carry 17, 10, 12, 3, 5 and 3%, and the other 66 together 50%.", "These are the 8 modes with the largest shares of the heat on this mesh of 275 wavevectors, each with its number of equivalent wavevectors, its frequency, speed and lifetime, and their joint share: branch 1 at q = (0, 0, 1/5), ×2, 12 cm⁻¹, 1.6 km/s, 23 ps, 6.2%; branch 3 at q = (0, 0, 1/5), ×2, 25 cm⁻¹, 3.0 km/s, 3.2 ps, 2.9%; branch 1 at q = (1/11, 0, 0), ×2, 13 cm⁻¹, 2.2 km/s, 5.7 ps, 2.5%; branch 2 at q = (1/11, 1/5, 0), ×4, 23 cm⁻¹, 2.0 km/s, 1.9 ps, 1.4%; branch 2 at q = (0, 0, 1/5), ×2, 17 cm⁻¹, 1.9 km/s, 3.7 ps, 1.3%; branch 3 at q = (1/11, 0, 0), ×2, 29 cm⁻¹, 3.9 km/s, 0.94 ps, 1.3%; branch 1 at q = (0, 1/5, 0), ×2, 16 cm⁻¹, 1.9 km/s, 2.9 ps, 1.2%; branch 2 at q = (1/11, 0, −1/5), ×2, 18 cm⁻¹, 2.4 km/s, 2.2 ps, 1.2%. The modes nearest Γ also stand for the longer waves that the mesh misses, so their shares, and those of the lowest frequencies, depend on the mesh. The four-phonon rates are sampled at random, so the lifetime and share of a mode that is scattered mostly that way can be far off.", "It would be 35% higher without four-phonon scattering, the same with one isotope of each element, and the same by relaxation times, which treat every collision as resisting the flow. Tunnelling between modes gives 79% of it, or 0.63 W/(m K), which is left out of the shares of the heat above. Our own correction for the longest sound waves, which phono3py's mesh samples poorly, gives 2% of the conductivity. In grains of 100 nm, whose walls scatter every phonon, it is 0.79 W/(m K), or 99% as much. That includes 0.63 W/(m K) of tunnelling, which was calculated again with the walls' scattering added to the modes' widths. Of the heat in those grains, tunnelling aside, half is carried below 76 cm⁻¹ and nine tenths below 887, and the lowest three branches carry 36%. With tunnelling, the conductivity within such a grain is 0.90 W/(m K) along a, 0.83 along b and 0.61 along c. Tunnelling isn't calculated again for the mean values without four-phonon scattering and with one isotope of each element, but is held at 0.63 W/(m K).", "By the fitted force constants, the lowest optical mode at Γ is 39 cm⁻¹, moving the atoms mostly along b, with 51% of its kinetic energy on Au, 21% on Na and 21% on O; and the lowest mode of the waves that double the cell, at q = (0, 1/2, 1/2), is 30 cm⁻¹, with 54% of its kinetic energy on Au, 31% on O and 15% on S. Under 40 cm⁻¹ the fit can be off by tens of cm⁻¹, and can hide a weak instability. A mode can be low because its atoms are heavy, so these shares needn't show which atom is held most loosely.", "At 600 K its phonons are strongly damped. Heat then also shifts their frequencies, which is left out, and can change the value by a third or more. The widths and the four-phonon share may be too high, and the conductivity too low, since the crystal has stiff bonds, with phonons up to 1358 cm⁻¹, and where such bonds swing, as in a molecular ion, this method can overstate four-phonon scattering.", "A separate calculation of its harmonic spectrum, by frozen waves, found no imaginary mode at its own wavevectors."]}, "run_times": {"this_property": ["Drawing of randomly displaced supercells: 3 s on 4 vCPUs (AMD EPYC).", "r²SCAN single point, 14 runs: from 13 s (72 atoms, 3 k-points) to 34 s (120 atoms, 1 k-point) on 4 vCPUs (AMD EPYC), summing to 4.9 min.", "r²SCAN single point, 60 runs: from 6 s (72 atoms, 4 k-points) to 31 s (120 atoms, 2×2×2 k-mesh) on 16 vCPUs (AMD EPYC), summing to 13 min.", "r²SCAN DFPT permittivity and Born charges with their ground state (24 atoms, 54 k-points, further k-points of its own for the field's response): 18 s on 16 vCPUs (AMD EPYC).", "phono3py and FourPhonon, phonon Boltzmann transport with three-phonon scattering and randomly sampled four-phonon processes, after a fit of force constants to given forces (24 atoms, 275 three-phonon q-points): 6.9 min on 16 vCPUs (AMD EPYC).", "Together these used 5.8 vCPU-hours."]}}